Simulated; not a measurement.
{"material": "amorphous SiO₂/largely crystalline HfO₂ with an oxide layer of 50% P and 50% Yb, at 3.6×10¹⁴ cations/cm²", "family": "thinner and thicker dipole layers between amorphous silica and largely crystalline hafnia", "design": {"dopant": "P", "codopant": "Yb", "share": 50, "cations": 4}, "added_cations_1e14_per_cm2": {"P": 1.81, "Yb": 1.81}, "method": "Learned potentials made this structure. NEP89 quenched the two films, and PET-MAD relaxed them, and then, with every mass set to 25 u, melted the middle of the stack at 5000 K, held it at 3200 K for 4.5 ps, cooled it to 1400 K in 9 ps and then to 100 K, and relaxed it. r²SCAN in VASP at 420 eV (PAW, Γ point, dipole correction) then relaxed it for up to 12 steps, towards 0.12 eV/Å. Atoms tagged 0 stayed where the potentials put them, and those tagged 2 moved as one body. A threshold shift is the vacuum step of a blank, which is the same stack with a layer of HfO₂, less this stack's. The learned potential is poor for open 4f shells, so it melted Lu in place of Yb, and only the DFT relaxation tells the two apart. There Yb is trivalent, with its 4f electrons held in the core, so their levels are left out of the gap. In trials with P alone, at eight cations a cell, no chain of bonds joined the silica to the hafnia in 3 of 16 cells. The shift of such a cell is that of two separate faces with the oxide between them, and not of a bonded gate stack. Our DFT code has no PAW file of Eu, Gd or Yb with 4f in the core, so VASP calculated these cells. The undoped ones are our DFT code's. The blank's layer has as many cations as this one. What HSE06 adds to the blank is taken from a blank with eight. No cell was tested for whether bonds still join the silica to the hafnia.", "check_against_measurements": "At this dose the method failed its check. With La, Al and Y, mean shifts from the blank were 0.165 V off, where predicting no shift gives 0.166, though the three came out in the measured order. From the stack with no layer, which wasn't the check's zero, they were 0.05 V off. The measured values were interpolated or scaled from other doses, and the other elements and quantities are unchecked at this one. No measured shift was compared for P. No measured shift was compared for Yb.", "limits": "There is no silicon channel, gate metal or fixed charge, and the layer was put at the interface by hand. The potentials have no explicit long-range electrostatics. PET-MAD's energies favour large dipoles more than r²SCAN's do, so it probably exaggerates differences between layers. The slab's free faces can set its gap. The melt's height is fixed by an assumed volume for each oxide, which the added thickness mostly repeats.", "note": "This is one small glass. Its step scatters from glass to glass by 0.6 to 1.2 V, depending on the layer, so only the mean of many is a prediction. A state's shares are of its weight inside VASP's PAW spheres, and another division would give other shares.", "zero_of_the_shifts": "The blank only adds HfO₂ to HfO₂, which should shift nothing, yet its vacuum step lies 0.21 ± 0.05 V from that of the stack with no layer, for an unknown cause. So the zero of these shifts is unsure by about that much, and those from the blank were mostly more negative than the measured ones. This layer's mean shift is negative from the blank and positive from the stack with no layer, so the calculation doesn't show which way it moves a threshold.", "threshold_shift_of_all_cells_V": {"mean": -0.205, "standard_error": 0.078, "cells": 126, "mean_from_the_stack_with_no_layer": 0.014}, "r2SCAN": {"vacuum_step_hafnia_less_silica_eV": -1.268, "slab_gap_eV": 4.21, "highest_filled_state_shares": {"Si": 0.0, "O": 0.93, "Hf": 0.06, "Yb": 0.01, "P": 0.0}, "lowest_empty_state_shares": {"Si": 0.0, "O": 0.18, "Hf": 0.7, "Yb": 0.12, "P": 0.0}, "threshold_shift_V": -0.31, "largest_force_left_eV_per_angstrom": 0.108, "dopants": {"P": {"effective_coordination_number": 3.97, "oxygen_bond_angstrom": 1.533, "share_of_its_oxygens_on_Si": 0.38, "share_of_its_oxygens_on_Hf": 0.38}, "Yb": {"effective_coordination_number": 5.21, "oxygen_bond_angstrom": 2.182, "share_of_its_oxygens_on_Si": 0.2, "share_of_its_oxygens_on_Hf": 0.6}}, "Si_O_Si_bridges": 44, "oxygens_on_one_Si": 8, "O_O_bonds": 0}, "structure_from_the_learned_potentials": {"cell_angstrom": [10.5, 10.5, 28.0], "elements": "Si O O O O Si O Si O O O O O O O O Si O O O O Si Si O Si Si Si Si O O O O O O O O O Si O O O Si Si O O O Si O Si Si Si Si O O Si O O O O O O O Si Si O O Si Si O Si O O O O O O O Hf O O O O O O Hf Hf Hf Hf Hf Hf Hf O O Hf Hf Hf Hf Hf Hf Hf Hf Hf Hf O O O O O Hf O O O Hf O O Hf O O O O O O O O O O O O O Hf O O Hf O O O O O Hf O O O O O Yb O O P O P O O O O Yb O", "tags": "000001100110010111111111100010001000000110111110011101001001010011111110221112121112121112222121111112212212211121221112221222122211222211122112111111111111", "positions_angstrom": [[9.438, 1.567, 7.277], [3.667, 6.087, 7.437], [10.252, 8.343, 5.657], [7.912, 2.169, 7.43], [0.241, 3.894, 8.558], [1.955, 8.167, 13.09], [5.07, 4.27, 14.538], [0.986, 3.529, 7.185], [6.335, 0.138, 7.192], [7.012, 5.805, 11.334], [4.654, 10.253, 10.701], [3.45, 8.221, 8.96], [4.907, 9.695, 5.3], [1.638, 2.152, 10.451], [9.073, 8.654, 8.156], [2.581, 4.149, 11.9], [1.496, 5.317, 12.105], [6.777, 0.981, 11.426], [0.498, 5.288, 10.831], [0.381, 0.414, 14.08], [3.207, 9.076, 12.619], [6.22, 6.944, 10.546], [7.102, 0.219, 12.844], [2.158, 6.759, 12.314], [9.997, 4.868, 9.61], [6.342, 1.71, 7.547], [2.511, 9.424, 8.37], [1.383, 8.343, 5.86], [0.446, 8.762, 12.774], [2.467, 2.821, 7.308], [5.47, 8.047, 7.24], [5.261, 2.635, 6.731], [6.916, 3.407, 12.296], [9.355, 0.16, 6.497], [1.267, 4.969, 6.511], [10.402, 2.577, 6.421], [9.43, 6.233, 8.897], [3.481, 10.419, 5.712], [10.253, 1.352, 8.671], [1.755, 10.252, 9.493], [5.315, 6.353, 9.346], [2.72, 5.62, 6.19], [1.231, 1.743, 14.0], [8.699, 4.078, 10.214], [5.844, 1.732, 9.106], [5.242, 7.77, 11.511], [2.764, 2.558, 11.571], [7.583, 8.795, 5.912], [6.082, 9.27, 6.376], [5.412, 1.214, 10.575], [4.703, 9.221, 11.978], [8.897, 7.696, 9.404], [2.229, 6.995, 5.426], [10.326, 0.326, 11.108], [9.071, 9.065, 6.568], [2.196, 9.582, 5.142], [2.447, 1.729, 12.927], [1.453, 8.596, 7.466], [3.56, 4.339, 5.524], [7.342, 7.845, 9.818], [3.37, 10.364, 7.352], [9.715, 8.28, 10.661], [4.518, 7.212, 8.249], [3.714, 2.834, 6.211], [7.26, 1.209, 14.095], [9.032, 4.778, 12.637], [9.823, 9.446, 11.784], [7.819, 4.429, 11.542], [1.765, 2.132, 15.456], [0.719, 0.928, 9.905], [4.284, 2.277, 11.114], [3.457, 1.497, 5.281], [0.332, 9.804, 20.832], [3.836, 2.03, 21.04], [9.104, 8.817, 18.951], [0.362, 3.494, 17.202], [5.762, 3.311, 19.211], [7.335, 0.558, 22.421], [7.58, 1.114, 18.367], [7.331, 9.804, 20.834], [4.713, 5.154, 16.873], [5.57, 8.493, 19.203], [2.332, 5.747, 18.242], [5.583, 6.965, 22.852], [7.487, 4.831, 18.782], [3.834, 0.556, 22.419], [5.811, 2.041, 17.695], [7.176, 9.736, 18.686], [10.491, 9.338, 15.24], [2.083, 8.395, 21.316], [9.084, 3.148, 21.336], [9.082, 4.522, 22.805], [2.084, 1.708, 22.856], [9.006, 7.311, 17.217], [5.583, 8.395, 21.316], [0.44, 9.887, 18.544], [2.012, 6.946, 16.551], [3.901, 4.53, 18.706], [5.697, 7.077, 17.327], [3.728, 9.433, 18.631], [1.913, 2.158, 17.466], [7.332, 5.814, 22.431], [3.832, 5.815, 22.43], [2.428, 0.212, 17.812], [9.082, 6.964, 22.851], [5.582, 9.769, 22.783], [9.752, 0.011, 16.703], [2.081, 4.522, 22.805], [5.584, 3.147, 21.337], [3.76, 7.938, 17.251], [0.772, 8.554, 16.991], [3.012, 5.697, 15.192], [0.333, 5.814, 22.429], [5.775, 9.771, 13.067], [3.831, 4.555, 20.851], [0.334, 0.558, 22.419], [8.994, 3.453, 19.088], [7.138, 3.013, 16.619], [1.984, 8.631, 19.282], [0.332, 4.556, 20.85], [5.583, 4.523, 22.805], [7.334, 4.557, 20.85], [2.1, 3.424, 19.214], [0.333, 2.033, 21.041], [9.086, 9.767, 22.784], [2.082, 6.964, 22.85], [0.318, 1.336, 18.552], [3.833, 7.278, 21.034], [0.332, 7.278, 21.033], [9.083, 8.394, 21.316], [7.475, 5.948, 17.065], [9.141, 6.012, 18.979], [2.085, 3.147, 21.336], [9.084, 1.707, 22.858], [7.333, 7.278, 21.033], [7.335, 2.033, 21.042], [3.894, 2.788, 17.492], [0.109, 2.804, 13.263], [0.364, 4.833, 18.628], [5.586, 1.707, 22.858], [2.084, 9.77, 22.785], [5.617, 5.85, 18.979], [9.186, 7.918, 15.337], [3.828, 9.803, 20.831], [6.998, 3.255, 14.381], [1.787, 8.113, 14.718], [0.194, 6.106, 16.952], [9.972, 4.151, 13.686], [9.148, 3.937, 14.929], [4.524, 5.431, 15.327], [8.454, 9.772, 12.598], [0.681, 5.133, 13.589], [7.183, 8.473, 17.148], [5.276, 0.133, 17.919], [9.186, 2.08, 17.276], [5.336, 6.736, 15.243]]}, "structure_after_r2SCAN": {"cell_angstrom": [10.5, 10.5, 28.0], "elements": "Si O O O O Si O Si O O O O O O O O Si O O O O Si Si O Si Si Si Si O O O O O O O O O Si O O O Si Si O O O Si O Si Si Si Si O O Si O O O O O O O Si Si O O Si Si O Si O O O O O O O Hf O O O O O O Hf Hf Hf Hf Hf Hf Hf O O Hf Hf Hf Hf Hf Hf Hf Hf Hf Hf O O O O O Hf O O O Hf O O Hf O O O O O O O O O O O O O Hf O O Hf O O O O O Hf O O O O O Yb O O P O P O O O O Yb O", "tags": "000001100110010111111111100010001000000110111110011101001001010011111110221112121112121112222121111112212212211121221112221222122211222211122112111111111111", "positions_angstrom": [[9.438, 1.567, 7.277], [3.667, 6.087, 7.437], [10.252, 8.343, 5.657], [7.912, 2.169, 7.43], [0.241, 3.894, 8.558], [2.037, 8.139, 12.996], [5.124, 4.156, 14.384], [0.986, 3.529, 7.185], [6.335, 0.138, 7.192], [6.999, 5.739, 11.326], [4.748, 10.229, 10.689], [3.45, 8.221, 8.96], [4.907, 9.695, 5.3], [1.666, 2.174, 10.369], [9.073, 8.654, 8.156], [2.632, 4.11, 11.878], [1.569, 5.303, 12.049], [6.817, 0.989, 11.472], [0.554, 5.276, 10.792], [0.283, 0.401, 14.019], [3.266, 9.084, 12.566], [6.236, 6.908, 10.554], [7.147, 0.219, 12.884], [2.237, 6.75, 12.195], [10.016, 4.873, 9.6], [6.342, 1.71, 7.547], [2.511, 9.424, 8.37], [1.383, 8.343, 5.86], [0.528, 8.769, 12.718], [2.467, 2.821, 7.308], [5.47, 8.047, 7.24], [5.261, 2.635, 6.731], [7.061, 3.361, 12.347], [9.355, 0.16, 6.497], [1.267, 4.969, 6.511], [10.402, 2.577, 6.421], [9.43, 6.233, 8.897], [3.481, 10.419, 5.712], [10.253, 1.352, 8.671], [1.756, 10.245, 9.495], [5.306, 6.353, 9.355], [2.72, 5.62, 6.19], [1.229, 1.662, 13.886], [8.736, 4.068, 10.212], [5.895, 1.727, 9.116], [5.306, 7.752, 11.545], [2.789, 2.527, 11.505], [7.583, 8.795, 5.912], [6.082, 9.27, 6.376], [5.472, 1.206, 10.581], [4.775, 9.213, 11.975], [8.91, 7.697, 9.404], [2.229, 6.995, 5.426], [10.343, 0.35, 11.104], [9.071, 9.065, 6.568], [2.196, 9.582, 5.142], [2.422, 1.612, 12.79], [1.453, 8.596, 7.466], [3.56, 4.339, 5.524], [7.36, 7.803, 9.828], [3.37, 10.364, 7.352], [9.724, 8.299, 10.658], [4.518, 7.212, 8.249], [3.714, 2.834, 6.211], [7.284, 1.191, 14.168], [9.116, 4.823, 12.594], [9.855, 9.464, 11.778], [7.88, 4.416, 11.547], [1.879, 1.956, 15.314], [0.731, 0.937, 9.889], [4.318, 2.255, 11.078], [3.457, 1.497, 5.281], [0.485, 9.617, 20.598], [3.99, 1.843, 20.807], [9.245, 8.604, 18.785], [0.525, 3.321, 17.024], [5.865, 3.088, 19.017], [7.488, 0.371, 22.187], [7.706, 0.937, 18.099], [7.484, 9.617, 20.6], [4.78, 5.051, 16.68], [5.726, 8.296, 18.975], [2.468, 5.576, 18.073], [5.736, 6.778, 22.618], [7.606, 4.558, 18.487], [3.988, 0.369, 22.186], [5.938, 1.864, 17.501], [7.329, 9.565, 18.475], [10.572, 9.201, 15.1], [2.236, 8.208, 21.083], [9.237, 2.961, 21.103], [9.235, 4.335, 22.572], [2.238, 1.521, 22.622], [9.141, 7.123, 17.05], [5.737, 8.208, 21.083], [0.579, 9.706, 18.371], [2.142, 6.831, 16.423], [4.041, 4.362, 18.493], [5.851, 6.919, 17.151], [3.874, 9.261, 18.434], [2.078, 1.978, 17.295], [7.486, 5.627, 22.197], [3.986, 5.628, 22.197], [2.581, 0.038, 17.63], [9.236, 6.776, 22.618], [5.735, 9.582, 22.55], [9.822, -0.202, 16.601], [2.234, 4.335, 22.572], [5.738, 2.96, 21.104], [3.908, 7.78, 17.063], [0.876, 8.398, 16.827], [3.112, 5.648, 14.996], [0.486, 5.627, 22.196], [5.818, 9.772, 13.09], [3.985, 4.368, 20.618], [0.487, 0.371, 22.186], [9.164, 3.236, 18.912], [7.312, 3.084, 16.682], [2.136, 8.437, 19.06], [0.486, 4.369, 20.616], [5.736, 4.336, 22.571], [7.487, 4.369, 20.617], [2.27, 3.231, 19.0], [0.487, 1.846, 20.807], [9.239, 9.58, 22.551], [2.235, 6.777, 22.616], [0.483, 1.154, 18.346], [3.987, 7.091, 20.801], [0.486, 7.09, 20.799], [9.237, 8.206, 21.083], [7.592, 5.807, 16.853], [9.249, 5.767, 18.728], [2.238, 2.96, 21.103], [9.238, 1.52, 22.625], [7.486, 7.09, 20.8], [7.489, 1.845, 20.808], [4.056, 2.626, 17.258], [0.18, 2.825, 13.194], [0.506, 4.659, 18.43], [5.74, 1.52, 22.625], [2.238, 9.582, 22.551], [5.782, 5.629, 18.754], [9.331, 7.747, 15.174], [3.982, 9.616, 20.598], [7.1, 3.261, 14.406], [1.885, 8.046, 14.614], [0.349, 5.953, 16.788], [10.052, 4.17, 13.624], [9.242, 3.94, 14.867], [4.606, 5.346, 15.146], [8.498, 9.776, 12.623], [0.758, 5.148, 13.537], [7.336, 8.311, 16.959], [5.419, -0.022, 17.807], [9.36, 1.899, 17.12], [5.471, 6.607, 15.058]]}, "run_times": ["melt and quench of 2 cells with the learned potential PET-MAD, 64 runs (156 atoms): 1,892 to 5,159 s each on 4 vCPUs (AMD EPYC, Intel Xeon).", "r²SCAN relaxation in VASP, 128 runs (156 atoms): 728 to 9,802 s each on 16 vCPUs (AMD EPYC, Intel Xeon).", "HSE06 single point in VASP, 4 runs (156 atoms): 1,035 to 1,265 s each on 16 vCPUs (AMD EPYC, Intel Xeon)."]}